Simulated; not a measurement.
{"formula": "RhIr4", "space_group": "R-3m", "property": "Bader charges", "method": {"name": "r²SCAN, with Bader's analysis of the density", "program": "our DFT code", "known_error": "In our tests on over 100 crystals, our DFT code's and VASP's mean charges of an element differed by 0.01 e in the median, and by about 0.3 e at most, in perchlorates, where our DFT code's match a calculation with all the electrons."}, "notes": ["Sites are numbered by element in the order of the structure's list, and are given only where an element's atoms differ by 0.05 e or more.", "A Bader charge is not an oxidation state: in a salt it's usually smaller, and in an alloy it also counts how the atoms share the space.", "Our own script averages the atoms' charges, and gives any maximum of the density on a bond between two like atoms of a non-metal or metalloid to those atoms.", "Electrons between the atoms, as in an electride, count as an atom's unless the density has a maximum there.", "The values leave out spin–orbit coupling.", "The remaining notes are on the crystal's structure and ground state.", "Another structure of this formula, one from Alexandria in space group I4/m, lies 7 meV per atom below the crystal."], "values": {"mean_charges_e": {"Rh": 0.08, "Ir": -0.02}, "charges_of_unlike_sites_e": {"Ir1": 0.01, "Ir2": -0.05}, "mean_basin_volumes_Å3": {"Rh": 13.3, "Ir": 14.3}}, "structure": {"cell": {"a": 2.712, "c": 33.219}, "sites": [["Rh", "3a", 0, 0, 0], ["Ir", "6c", 0, 0, 0.2001], ["Ir", "6c", 0, 0, 0.3999]], "relaxed_in": "r²SCAN", "starting_structure": "a calculated one from the Alexandria database"}, "ground_state": {"method": "r²SCAN", "program": "our DFT code", "energy_above_hull_meV_per_atom": 9, "magnetic_order": "none"}, "run_times": {"this_property": ["Our DFT code, r²SCAN single point with Bader charges (5 atoms, 1,568 k-points): 15 s on 4 vCPUs (AMD EPYC)."]}}